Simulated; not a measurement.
{"formula": "SmScO3", "space_group": "Pnma", "property": "the elastic constants, and the bulk, shear and Young's moduli", "method": {"name": "small strains, starting from the crystal as relaxed in r²SCAN+D4", "program": "our DFT code", "run_in": "r²SCAN+D4", "as_run": ["Our DFT code strained the relaxed crystal, in r²SCAN+D4."], "in_general": "The cell is strained slightly along each independent direction, its atoms are relaxed, and the elastic constants are read from the stresses, in the ground state's own method and magnetic order. The moduli are Hill's means for a dense polycrystal at 0 K. They say how a perfect crystal gives at first, and nothing of when it yields or breaks. Our DFT code, VASP or ABINIT gives the forces and stresses, and our own scripts fit the constants to them. Outside our DFT code they also relax the atoms, and they correct VASP's stress for its cutoff.", "caveats": ["Our PAW files hold the 4f electrons of Sm in the core, as those of a trivalent ion, so its 4f moments and levels are left out unless a method treats that shell by name."]}, "notes": ["Our DFT code strained the relaxed crystal, in r²SCAN+D4."], "values": {"bulk_modulus_in_GPa": 180, "shear_modulus_in_GPa": 91, "Young's_modulus_in_GPa": 233}, "structure": {"cell": {"a": 5.76, "b": 7.946, "c": 5.501}, "sites": [["Sm", "4c", 0.06, 0.25, 0.4827], ["Sc", "4a", 0, 0, 0], ["O", "4c", 0.4544, 0.25, 0.6165], ["O", "8d", 0.1972, 0.5611, 0.6952]], "relaxed_in": "r²SCAN+D4", "starting_structure": "a measured one from the Crystallography Open Database"}, "notes_on_the_results": {"notes": ["Elastic constants in GPa (atoms relaxed under strains of about 1%, x along a and y in the plane of a and b): C₁₁ = 317, C₁₂ = 123, C₁₃ = 135, C₂₂ = 263, C₂₃ = 116, C₃₃ = 301, C₄₄ = 89.7, C₅₅ = 88.0, C₆₆ = 110.", "A polycrystal, by Hill's mean: bulk modulus 180 GPa, shear modulus 90.8 GPa, Young's modulus 233 GPa, Poisson's ratio 0.28.", "A scan of these strained cells with the program dftd4 found no sharp step in D4."]}, "run_times": {"this_calculation": ["Our DFT code, r²SCAN+D4 relaxation in a fixed cell for the elastic constants, 7 runs (20 atoms, 72 k-points): from 8 s to 17 s (both of those: 4 steps) on 16 vCPUs, summing to 85 s.", "dftd4, D4 dispersion coefficients under strain (20 atoms): 1 s on 4 vCPUs (AMD EPYC).", "Together these used 23 vCPU-minutes."]}}